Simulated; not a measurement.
{"formula": "ScGe3Te6", "space_group": "P2_1/m", "property": "electric field gradients and quadrupole couplings", "method": {"name": "r²SCAN+rVV10", "program": "dft", "known_error": "In our tests on 74 crystals, 83 quadrupole couplings of various elements lay typically 10% from the measured ones, and within 25% four times in five, though small ones can be far off."}, "notes": ["The gradients are for atoms at rest. Vzz is the tensor's principal value of largest size. A coupling is the size of eQVzz/h, for the isotope's tabulated quadrupole moment Q (Stone, IAEA, INDC(NDS)-0833, 2021). A site's number counts its element's sites in the structure's order.", "Spin–orbit coupling is left out, which can move the gradients at and beside Te. In our tests it moved some heavy elements' by next to nothing, and Bi's in Bi₂Se₃ by over half."], "caution": "Some of these results are doubtful; see the notes after them.", "values": {"sites": {"Sc": {"Vzz_1e21_V_per_m2": 0.85, "asymmetry": 0.18, "Vzz_axis": "at 67° to its shortest bond (to Te)", "isotope": "45Sc", "quadrupole_coupling_size_MHz": 4.53, "highest_NQR_line_MHz": 0.966}, "Ge1": {"Vzz_1e21_V_per_m2": -6.37, "asymmetry": 0.03, "isotope": "73Ge", "quadrupole_coupling_size_MHz": 30.2, "highest_NQR_line_MHz": 5.03}, "Ge2": {"Vzz_1e21_V_per_m2": -3.47, "asymmetry": 0.38, "isotope": "73Ge", "quadrupole_coupling_size_MHz": 16.5, "highest_NQR_line_MHz": 2.71}, "Ge3": {"Vzz_1e21_V_per_m2": -3.14, "asymmetry": 0.13, "isotope": "73Ge", "quadrupole_coupling_size_MHz": 14.9, "highest_NQR_line_MHz": 2.48}, "Te1": {"Vzz_1e21_V_per_m2": 11.3, "asymmetry": 0.73}, "Te2": {"Vzz_1e21_V_per_m2": -44.9, "asymmetry": 0.05}, "Te3": {"Vzz_1e21_V_per_m2": 36.3, "asymmetry": 0.59}, "Te4": {"Vzz_1e21_V_per_m2": 58.7, "asymmetry": 0.16}, "Te5": {"Vzz_1e21_V_per_m2": 37.2, "asymmetry": 0.27}, "Te6": {"Vzz_1e21_V_per_m2": 21.0, "asymmetry": 0.86}}}, "structure": {"cell": {"a": 12.846, "b": 3.995, "c": 12.284, "beta": 112.19}, "sites": [["Sc", "2e", 0.2076, 0.25, 0.0418], ["Ge", "2e", 0.361, 0.25, 0.4992], ["Ge", "2e", 0.6856, 0.25, 0.1951], ["Ge", "2e", 0.9083, 0.25, 0.7068], ["Te", "2e", 0.1409, 0.25, 0.4631], ["Te", "2e", 0.1693, 0.25, 0.7704], ["Te", "2e", 0.5652, 0.25, 0.332], ["Te", "2e", 0.619, 0.25, 0.9658], ["Te", "2e", 0.7267, 0.25, 0.7612], ["Te", "2e", 0.9798, 0.25, 0.0976]], "relaxed_in": "r²SCAN+rVV10", "starting_structure": "a calculated one from the Alexandria database"}, "ground_state": {"method": "r²SCAN+rVV10", "program": "dft", "energy_above_hull_meV_per_atom": 87, "magnetic_order": "none"}, "notes_on_the_results": {"notes": ["At Ge1, Ge2, Ge3, Te1, Te2, Te3, Te4, Te5 and Te6, a coarser mesh of k-points may change the gradient by up to a quarter, or by 0.04 × 10²¹ V/m² where it is small.", "Where the asymmetry is near 1, Vzz's sign and axis say little.", "The remaining notes are on the crystal's structure and ground state.", "The crystal's relaxation moved far from the starting structure."]}, "run_times": {"this_property": ["r²SCAN+rVV10 single point with electric field gradients, 2 runs (20 atoms): 44 s (160 k-points) and 56 s (320 k-points) on 16 vCPUs (AMD EPYC)."]}}